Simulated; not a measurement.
{"formula": "RbAc5Se8", "space_group": "I-4", "property": "relaxed structure and formation energy", "method": {"name": "r²SCAN+rVV10", "program": "dft", "known_error": "On compounds with a large volume per atom in our tests, it missed measured formation enthalpies by 0.06 eV per atom and volumes by 1.7% on average."}, "notes": ["A learned potential took the relaxation's first steps, and DFT finished it. No distortion of lower symmetry was looked for, except any that an order of spins or orbitals brings, so the crystal may be unstable against one.", "The values with spin–orbit coupling rest on a further run, with no atom moved. All the others leave it out.", "The hull is built from a list of measured and predicted phases of these elements, in the same method. Most of those were relaxed by a learned potential and then loosely by DFT, which in a few left the potential's cell as it was.", "A label such as Ac1 counts that element's sites, in the structure's order.", "The formation energy is relative to bcc Rb, fcc Ac and trigonal Se.", "Our list of phases has no other structure of this formula, so none was compared.", "Actinium has no stable isotope, so this crystal is radioactive.", "The gap in r²SCAN+rVV10 is typically 20 to 30% too narrow, by our tests.", "With spin–orbit coupling a gap in r²SCAN+rVV10 is usually too narrow, so it needn't be nearer the real one than the gap without."], "values": {"formation_energy_eV_per_atom": -2.32, "energy_above_hull_meV_per_atom": 0, "cohesive_energy_eV_per_atom": 5.29, "band_gap_eV": 2.42, "gap_is_direct": true, "least_direct_gap_eV": 2.42, "density_g_per_cm3": 7.35, "volume_Å3_per_atom": 29.87, "magnetic_order": "none", "formation_energy_with_spin_orbit_eV_per_atom": -2.314, "band_gap_with_spin_orbit_eV": 2.25, "least_direct_gap_with_spin_orbit_eV": 2.25, "dimensions_of_bonding": 3, "is_polar": false, "nearest_neighbours_Å": {"Ac–Se": 3.11, "Rb–Se": 3.29}, "neighbours": {"Rb": "8 Se (4 at 3.29 and 4 at 3.44 Å)", "Ac1": "8 Se (4 at 3.16 and 4 at 3.30 Å)", "Ac2": "8 Se at 3.11 to 3.44 Å", "Se1": "5 Ac at 3.11 to 3.44 Å and 1 Rb at 3.44 Å", "Se2": "5 Ac at 3.14 to 3.31 Å and 1 Rb at 3.29 Å"}, "lowest_mixture_of_other_formulas": [{"formula": "Ac2Se3", "space_group": "Pnma", "share_of_atoms": 0.714, "formation_energy_eV_per_atom": -2.384, "structure_is_by_analogy": true}, {"formula": "RbAcSe2", "space_group": "R-3m", "share_of_atoms": 0.286, "formation_energy_eV_per_atom": -2.092, "structure_is_by_analogy": true}], "energy_above_that_mixture_meV_per_atom": -19}, "structure": {"cell": {"a": 9.452, "c": 9.362}, "sites": [["Rb", "2a", 0, 0, 0], ["Ac", "2c", 0, 0.5, 0.25], ["Ac", "8g", 0.1314, 0.2524, 0.6289], ["Se", "8g", 0.075, 0.1801, 0.3097], ["Se", "8g", 0.0792, 0.3355, 0.9498]], "relaxed_in": "r²SCAN+rVV10", "before_relaxation": {"source": "a calculated one from the Alexandria database", "space_group": "I-4", "cell": {"a": 9.506, "c": 9.426}, "sites": [["Rb", "2a", 0, 0, 0], ["Ac", "2c", 0, 0.5, 0.25], ["Ac", "8g", 0.1313, 0.2527, 0.6288], ["Se", "8g", 0.0751, 0.1808, 0.3107], ["Se", "8g", 0.0798, 0.3366, 0.9492]]}}, "notes_on_the_results": {"notes": ["Through its 8 Se, Ac1 shares faces with 8 Ac, and corners with 8 Ac. Through its 8 Se, Ac2 shares faces with 6 Ac, edges with 4 Ac, and corners with 6 Ac. That count leaves out Rb.", "The relaxed crystal is itself among the listed phases, one from Alexandria.", "No moments survive from a start with parallel spins.", "The band gap is direct, at Γ."]}, "run_times": {"relaxation_and_ground_state": ["The learned potential PET-MAD, first guess at the structure, which DFT may not use (14 atoms): 13 s on 4 vCPUs (Intel Xeon).", "r²SCAN+rVV10 single point, 3 runs (14 atoms): from 51 s (3×3×3 k-mesh) to 2.0 min (3×3×3 k-mesh, spin-polarised) on 4 vCPUs (Intel Xeon), summing to 4.7 min.", "r²SCAN+rVV10 relaxation (14 atoms, 3×3×3 k-mesh, 6 steps): 1.7 min on 16 vCPUs (Intel Xeon).", "r²SCAN+rVV10 single point with band energies (14 atoms, 3×3×3 k-mesh, bands at 46 k-points): 39 s on 16 vCPUs (Intel Xeon).", "r²SCAN+rVV10 single point with band energies, 3 runs (14 atoms, 3×3×3 k-mesh): from 60 s (bands at 3 k-points) to 85 s (bands at 12 k-points) on 4 vCPUs (Intel Xeon), summing to 3.8 min.", "r²SCAN+rVV10+SOC single point with band energies, 2 runs (14 atoms, 3×3×3 k-mesh): 2.2 min (bands at 8 k-points) and 19 min (with a search for the band edges over many further k-points) on 16 vCPUs (Intel Xeon).", "Together these used 7.0 vCPU-hours."]}}